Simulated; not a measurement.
{"formula": "Sc3Fe8Zn", "space_group": "R3m", "property": "plasma frequency and Fermi velocity", "method": {"name": "r²SCAN", "program": "The DFT code and BoltzTraP2 26.3.1", "known_error": "In our tests on 28 metals, its plasma frequencies missed the measured ones by 13% in the median and were mostly too high, most of all in the magnets Fe and FeSn, at 1.7 and 2.6 times the measured."}, "notes": ["BoltzTraP2 interpolated the bands from 132 irreducible k-points. The sums over the Fermi surface are at 300 K, without spin–orbit coupling. The plasma frequency is Drude's, unscreened. All electrons are taken to have one mean free path λ, which isn't calculated. Correlations that make electrons heavier are left out.", "These are the figures of the magnetic order that is given, and can change much with that order.", "The remaining notes are on the crystal's structure and ground state.", "r²SCAN puts the magnetic metals Cr, Fe and Co too low in energy beside many of their compounds, so one that has been made can seem unstable, most of all where that element is among its competing phases.", "r²SCAN can give a metal moments that are too large, or that the real one lacks, and can choose the wrong order."], "structure": {"cell": {"a": 4.944, "c": 24.176}, "sites": [["Sc", "3a", 0, 0, 0], ["Sc", "3a", 0, 0, 0.1268], ["Sc", "3a", 0, 0, 0.505], ["Fe", "3a", 0, 0, 0.3152], ["Fe", "3a", 0, 0, 0.8144], ["Fe", "9b", 0.166, 0.834, 0.3973], ["Fe", "9b", 0.1663, 0.8337, 0.8987], ["Zn", "3a", 0, 0, 0.628]], "relaxed_in": "r²SCAN", "starting_structure": "a calculated one from the Alexandria database"}, "values": {"plasma_frequency_eV": 3.0, "rms_fermi_velocity_1e5_m_per_s": 3.19, "resistivity_times_mean_free_path_1e-16_ohm_m2": 22.3, "lowest_plasma_frequency_eV": 2.99, "highest_plasma_frequency_eV": 3.02, "resistivity_times_mean_free_path_along_best_axis_1e-16_ohm_m2": 20.0, "resistivity_times_mean_free_path_along_worst_axis_1e-16_ohm_m2": 23.7, "spin_polarisation_of_current_percent": 66}, "ground_state": {"method": "r²SCAN", "program": "dft", "energy_above_hull_meV_per_atom": 58, "magnetic_order": "ferrimagnetic"}, "notes_on_the_results": {"notes": ["The plasma frequency is 2.99 eV in the ab plane and 3.02 along c, with a root mean square of 3.00.", "The resistivity times λ is 23.7 × 10⁻¹⁶ Ω m² in the ab plane and 20.0 along c, with a harmonic mean of 22.3.", "The mean plasma frequency is 2.74 eV for the majority spin and 1.23 eV for the minority spin, which add in squares. In these sums the two spins have 0.14 and 0.35 states per eV and atom, with root-mean-square velocities of 5.47 and 1.55 × 10⁵ m/s. With one relaxation time, the current's spin polarisation is 66%, in favour of the majority spin."]}, "run_times": {"this_property": ["r²SCAN single point with band energies, 3 runs (12 atoms, 512 k-points, spin-polarised): from 28 s (bands at 58 k-points) to 72 s (bands at 320 k-points) on 16 vCPUs (AMD EPYC), summing to 2.6 min.", "BoltzTraP2, band interpolation and Boltzmann transport, 2 runs (12 atoms, 19 bands): 6 s (58 irreducible k-points) and 7 s (132 irreducible k-points) on 4 vCPUs (AMD EPYC).", "Together these used 43 vCPU-minutes."]}}